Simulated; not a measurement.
{"formula": "Cu2SbSe3", "space_group": "C2/m", "property": "relaxed structure and formation energy", "method": {"name": "r²SCAN+rVV10", "program": "dft"}, "notes": ["A learned potential took the relaxation's first steps, and DFT finished it. No distortion of lower symmetry was looked for, except any that an order of spins or orbitals brings, so the crystal may be unstable against one.", "The values with spin–orbit coupling rest on a further run, with no atom moved. All the others leave it out.", "The hull is built from a list of measured and predicted phases of these elements, in the same method. Most of those were relaxed by a learned potential and then loosely by DFT, which in a few left the potential's cell as it was.", "In our tests the cohesive energies of 22 transition metals missed by 0.4 eV per atom on average, and a compound carries its elements' errors in proportion.", "The states at the Fermi level are averaged over about 0.1 eV.", "A label such as Cu1 counts that element's sites, in the structure's order.", "The formation energy is relative to fcc Cu, rhombohedral Sb and trigonal Se.", "Our list of phases has no other structure of this formula, so none was compared."], "values": {"formation_energy_eV_per_atom": -0.137, "energy_above_hull_meV_per_atom": 91, "cohesive_energy_eV_per_atom": 3.33, "band_gap_eV": 0.0, "states_at_fermi_level_per_eV_per_atom": 0.55, "unenhanced_sommerfeld_coefficient_mJ_per_K2_per_mol_of_atoms": 1.29, "density_g_per_cm3": 5.86, "volume_Å3_per_atom": 22.93, "magnetic_order": "none", "formation_energy_with_spin_orbit_eV_per_atom": -0.133, "band_gap_with_spin_orbit_eV": 0.0, "states_at_fermi_level_with_spin_orbit_per_eV_per_atom": 0.54, "dimensions_of_bonding": 3, "is_polar": false, "nearest_neighbours_Å": {"Cu–Se": 2.38, "Sb–Se": 2.69}, "neighbours": {"Cu1": "4 Se (1 at 2.38, 2 at 2.39 and 1 at 2.65 Å) and 1 Cu at 2.47 Å [CuSe₄ tetrahedron, uneven bonds, angles 106 to 121°]", "Cu2": "4 Se (1 at 2.42, 2 at 2.44 and 1 at 2.48 Å), 2 Cu at 2.58 Å and 1 Sb at 2.88 Å [CuSe₄ tetrahedron, angles 105 to 116°]", "Sb": "6 Se (3 at 2.69 to 2.75 and 3 at 3.08 to 3.10 Å) and 1 Cu at 2.88 Å", "Se1": "2 Cu at 2.38 and 2.65 Å and 2 Sb at 2.75 Å", "Se2": "3 Cu (1 at 2.42 and 2 at 2.44 Å) and 3 Sb (1 at 3.08 and 2 at 3.10 Å)", "Se3": "3 Cu (2 at 2.39 and 1 at 2.48 Å) and 1 Sb at 2.69 Å"}, "shortest_distances_of_other_pairs_Å": {"Sb–Sb": 3.93}, "lowest_mixture_of_other_formulas": [{"formula": "Cu3Se2", "space_group": "P-42_1m", "share_of_atoms": 0.417, "formation_energy_eV_per_atom": -0.182, "structure_is_from": "the Materials Project"}, {"formula": "Sb2Se3", "space_group": "Pnma", "share_of_atoms": 0.417, "formation_energy_eV_per_atom": -0.289, "structure_is_from": "the Materials Project"}, {"formula": "CuSe", "space_group": "P-3m1", "share_of_atoms": 0.167, "formation_energy_eV_per_atom": -0.189, "structure_is_from": "our own calculations"}], "energy_above_that_mixture_meV_per_atom": 91}, "structure": {"cell": {"a": 21.243, "b": 3.931, "c": 6.81, "beta": 104.59}, "sites": [["Cu", "4i", 0.0445, 0, 0.1566], ["Cu", "4i", 0.2828, 0, 0.598], ["Sb", "4i", 0.3569, 0, 1.0144], ["Se", "4i", 0.0611, 0, 0.7845], ["Se", "4i", 0.246, 0, 0.232], ["Se", "4i", 0.4033, 0, 0.6811]], "relaxed_in": "r²SCAN+rVV10", "before_relaxation": {"source": "a calculated one from the Alexandria database", "space_group": "C2/m", "cell": {"a": 20.949, "b": 3.933, "c": 7.49, "beta": 103.75}, "sites": [["Cu", "4i", 0.0431, 0, 0.1495], ["Cu", "4i", 0.2819, 0, 0.5912], ["Sb", "4i", 0.3497, 0, 0.9938], ["Se", "4i", 0.0685, 0, 0.8158], ["Se", "4i", 0.2513, 0, 0.2523], ["Se", "4i", 0.4042, 0, 0.6988]]}}, "notes_on_the_results": {"notes": ["Through its 4 Se, Cu1 shares edges with 1 Cu and 2 Sb, and corners with 4 Cu (Cu–Se–Cu 111 to 116°) and 2 Sb. Through its 4 Se, Cu2 shares a face with 1 Sb, edges with 2 Cu, and corners with 4 Cu (Cu–Se–Cu 108 to 116°) and 7 Sb. Through its 6 Se, Sb shares a face with 1 Cu, edges with 2 Cu and 4 Sb, and corners with 9 Cu.", "No lower state came from starting with parallel or opposed spins."], "on_the_method": {"known_error": "On compounds with a large volume per atom in our tests, it missed measured formation enthalpies by 0.06 eV per atom and volumes by 1.7% on average. Its competing phases and elements may have used any of our builds. Put on one zero, their energies agreed within 0.13 meV per atom in nine of ten, but about one magnetic run in fifty ended in another state."}}, "run_times": {"relaxation_and_ground_state": ["The learned potential PET-MAD, first guess at the structure, which DFT may not use (12 atoms): 9 s on 4 vCPUs (Intel Xeon).", "r²SCAN+rVV10 single point (12 atoms, 36 k-points, spin-polarised): 29 s on 4 vCPUs (Intel Xeon).", "r²SCAN+rVV10 single point, 9 runs (12 atoms, 135 k-points, light settings): from 6 s to 32 s (spin-polarised) on 16 vCPUs, summing to 2.2 min.", "r²SCAN+rVV10 relaxation, 3 runs (12 atoms): from 22 s (405 k-points, 5 steps) to 53 s (150 k-points, 15 steps) on 16 vCPUs, summing to 1.7 min.", "r²SCAN+rVV10 single point with band energies (12 atoms, 160 k-points, bands at 240 k-points): 26 s on 16 vCPUs (Intel Xeon).", "r²SCAN+rVV10 single point with density of states (12 atoms, 100 k-points, 800-point k-mesh for the density of states): 28 s on 16 vCPUs (Intel Xeon).", "r²SCAN+rVV10+SOC single point with density of states (12 atoms, 100 k-points, 800-point k-mesh for the density of states): 1.8 min on 16 vCPUs (Intel Xeon).", "Together these used 1.8 vCPU-hours."]}}